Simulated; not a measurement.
{"formula": "ZnCrO4", "space_group": "Cmcm", "property": "refractive index and optical absorption", "method": {"name": "r²SCAN by independent particles, moved to HSE06's gap, without excitons, local fields, phonons or spin–orbit coupling", "program": "dft", "known_error": "In our tests on 54 crystals with direct gaps over 1.2 eV, it missed the refractive index measured below the gap by 3% on average, while Abbe numbers were about a quarter too high, and absorption near the edge was often only half the measured."}, "notes": ["The chromate ion also absorbs light below this gap, by an excitation within the ion, so the gap is no edge of absorption. The onsets and the Abbe number are then too high, and the index too low.", "The onsets share the error of HSE06's gap. We have no test on chromates, and in our tests on 35 oxides of other early transition metals with wide gaps, HSE06 lay 1.0 eV above the measured edge of absorption on average.", "Coordinates of k are in the reciprocal axes of the conventional cell.", "The remaining notes are on the crystal's structure and ground state.", "The gap in r²SCAN is typically 20 to 30% too narrow, by our tests."], "structure": {"cell": {"a": 5.503, "b": 8.281, "c": 6.279}, "sites": [["Zn", "4a", 0, 0, 0], ["Cr", "4c", 0, 0.3587, 0.25], ["O", "8f", 0, 0.2461, 0.0412], ["O", "8g", 0.2481, 0.974, 0.25]], "relaxed_in": "r²SCAN", "starting_structure": "a calculated one from the Materials Project"}, "values": {"refractive_index_at_long_wavelengths": 2.23, "electronic_permittivity": 4.99, "refractive_index_at_589_nm": 2.35, "refractive_index_at_589_nm_by_polarisation": {"along a": 2.38, "along b": 2.35, "along c": 2.32}, "birefringence_at_long_wavelengths": 0.034, "birefringence_at_589_nm": 0.062, "abbe_number": 14, "onset_of_direct_absorption_at_1_per_μm_eV": 3.4, "onset_above_band_gap_eV": 0.02, "onset_of_direct_absorption_at_10_per_μm_eV": 3.83, "direct_absorption_at_589_nm_per_μm": 0, "efficiency_of_an_ideal_solar_cell_0.5_μm_thick_by_direct_absorption_percent": 1.7}, "ground_state": {"method": "r²SCAN", "program": "dft", "energy_above_hull_meV_per_atom": 0, "magnetic_order": "none"}, "notes_on_the_results": {"notes": ["Every transition is moved up by 1.14 eV, which makes the least direct gap 3.38 eV, as in HSE06. That is also its band gap.", "The transition across r²SCAN's least direct gap, at the zone-boundary point k = (0, 1, 0), is weak: its Kane energy 2|p|²/m is 0.63 eV, as a mean over polarisations (0.00 along a, 1.9 along b and 0.00 along c). The first transition at that point whose mean Kane energy is 1 eV or more lies 2.45 eV higher.", "Some polarisation reaches 1 per μm at 3.38 eV, and at 3.78 eV all of them do, a spread of 0.40 eV. By axis, it is first reached at 3.53 eV along a, 3.38 eV along b and 3.78 eV along c.", "Up to 10 eV, the mean ε₂, smoothed, has peaks of 7.2 at 4.5 eV, 7.3 at 6.3 eV and 6.9 at 7.4 eV."]}, "run_times": {"this_property": ["HSE06 single point (12 atoms, 64 k-points): 11 s on 16 vCPUs (AMD EPYC).", "r²SCAN single point with independent-particle optics, 2 runs (12 atoms, 128 k-points): 11 s (1 k-point for the optics, 27 empty bands) and 3.2 min (43 empty bands) on 4 vCPUs (AMD EPYC).", "Together these used 17 vCPU-minutes."]}}